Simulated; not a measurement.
{"formula": "NiCoTe4", "space_group": "C2/m", "property": "one free layer's structure and bands, and the energy to peel it off the crystal", "method": {"name": "r²SCAN+rVV10", "program": "dft", "known_error": "In our tests its exfoliation energies lay within the wide scatter of measurements for three crystals and 35% under the one measurement for a fourth, and of gapless layers only graphene has been compared, whose work function it put 0.3 eV too low."}, "notes": ["Energies are for each Å² that the layer has in the crystal.", "The layer's values leave out spin–orbit coupling.", "The shortest contact between the crystal's layers is Te–Te.", "The layer was relaxed with about 14 Å of vacuum between its images, keeping its symmetry, and wasn't tested for distortions or unstable vibrations. Its cell is converged to about 0.3% by its stress, with any steps made between relaxations in fixed cells.", "The space group and the ground state are the bulk crystal's, as are the sizes of the errors in the later notes, though their warnings about the method hold for the layer too."], "caution": "Some of these results are doubtful; see the notes after them.", "values": {"exfoliation_energy_meV_per_Å2": 35.1, "exfoliation_energy_meV_per_atom": 148, "exfoliation_energy_from_a_better_stacking_meV_per_Å2": 35.6, "layer_band_gap_eV": 0.0, "layer_states_at_fermi_level_per_eV_per_atom": 0.29, "layer_work_function_eV": 5.03, "layer_magnetic_order": "none", "layer_thickness_between_outermost_nuclei_Å": 2.86, "layer_strain_when_freed_percent": -4.3, "layer_spacing_in_the_crystal_Å": 5.38, "shortest_contact_between_layers_Å": 3.56}, "structure": {"free_layer": {"layer_group_in_its_standard_setting": "p2/m11", "cell": {"a": 3.651, "b": 6.337, "gamma": 90.0}, "columns": ["element", "x", "y", "height_Å"], "atoms": [["Ni", 0.0, 0.0, 0.0], ["Co", 0.5, 0.5, 0.0], ["Te", 0.0, 0.337, -1.431], ["Te", 0.5, 0.829, -1.41], ["Te", 0.5, 0.171, 1.41], ["Te", 0.0, 0.663, 1.431]], "relaxed_in": "r²SCAN+rVV10"}, "bulk_crystal": {"cell": {"a": 12.635, "b": 3.815, "c": 6.621, "beta": 121.54}, "sites": [["Ni", "2a", 0, 0, 0], ["Co", "2d", 0, 0.5, 0.5], ["Te", "4i", 0.1199, 0, 0.7827], ["Te", "4i", 0.381, 0, 0.71]], "relaxed_in": "r²SCAN+rVV10", "starting_structure": "a calculated one from the Alexandria database"}}, "ground_state": {"method": "r²SCAN+rVV10", "program": "dft", "energy_above_hull_meV_per_atom": 1, "magnetic_order": "none"}, "notes_on_the_results": {"notes": ["By an estimate from runs of rigid layers, the crystal would gain 0.6 meV/Å² by sliding its layers to another stacking."]}, "run_times": {"this_property": ["r²SCAN+rVV10 single point, 11 runs (6 atoms): from 17 s (135 k-points, spin-polarised, cell with vacuum) to 38 s (1,755 k-points) on 16 vCPUs (AMD EPYC), summing to 5.6 min.", "r²SCAN+rVV10 single point, 2 runs (6 atoms, 135 k-points, cell with vacuum): 22 to 24 s each on 4 vCPUs (AMD EPYC).", "r²SCAN+rVV10 relaxation in a fixed cell, 8 runs (6 atoms, 135 k-points, cell with vacuum): from 12 s to 16 s (both of those: 4 steps) on 16 vCPUs (AMD EPYC), summing to 1.8 min.", "r²SCAN+rVV10 single point with band energies (6 atoms, 135 k-points, bands at 168 k-points, cell with vacuum): 29 s on 16 vCPUs (AMD EPYC).", "Together these used 2.2 vCPU-hours."]}}